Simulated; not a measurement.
{"formula": "Al2Te5", "space_group": "C2/m", "property": "point defect", "of": {"defect": "F on Te's site", "site": ["Te", "4i", 0.4116, 0, 0.1242]}, "method": {"name": "HSE06 supercell at one k-point, with the atoms held where r²SCAN+rVV10 left them after a search in PBEsol, and corrected for its size", "program": "VASP 6.6.1, with our DFT code for the band gap and the permittivities, and pydefect 0.10.1 for the correction", "known_error": "Twenty donors' levels were 0.13 eV from measured ones on average, but the eight deeper than 0.1 eV were 0.3 off and the worst 1.2."}, "notes": ["Charges from +1 to −3 were calculated, in a supercell of 49 atoms whose images lie 9.9 Å apart. There, at one mean-value k-point, away from Γ, VASP relaxed 19 defect structures with PBEsol, and then, with r²SCAN+rVV10, the best at each charge that the defect held. A relaxation stops, often at its first step in the second functional, once it is predicted to gain under 4 meV more in the first or 8 meV in the second, and that gain is counted. One that runs out of steps may have up to 50 meV left. The size correction (after Kumagai and Oba) uses a static permittivity of 8 to 55 by axis. Of three sites it is on the one that is lowest at a charge of +1, by 0.48 and 2.59 eV in PBEsol. Its other charges were started only there, and on another site its levels may differ.", "Only the nearest neighbours are listed, so longer bonds may be left out.", "The remaining notes are on the crystal's structure and ground state.", "Without spin–orbit coupling, a narrow gap in r²SCAN+rVV10 of a compound of Sb, Te, Hg or Tl can be too wide as well as too narrow."], "caution": "Some of these results are doubtful; see the notes after them.", "values": {"host_band_gap_eV": 1.43, "stable_charges": null, "transition_levels": [{"charges": "+1/-1", "above_valence_band_eV": null, "below_conduction_band_eV": null}, {"charges": "-1/-2", "above_valence_band_eV": null, "below_conduction_band_eV": null}, {"charges": "-2/-3", "above_valence_band_eV": null, "below_conduction_band_eV": null}]}, "structure": {"cell": {"a": 13.705, "b": 4.168, "c": 9.945, "beta": 126.79}, "sites": [["Al", "4i", 0.3726, 0, 0.5972], ["Te", "2a", 0, 0, 0], ["Te", "4i", 0.182, 0, 0.607], ["Te", "4i", 0.4116, 0, 0.1242]], "relaxed_in": "r²SCAN+rVV10", "starting_structure": "a calculated one from the Materials Project"}, "ground_state": {"method": "r²SCAN+rVV10", "program": "our DFT code", "energy_above_hull_meV_per_atom": 0, "magnetic_order": "none"}, "notes_on_the_results": {"notes": ["VASP then ran HSE06 on six of the defect's structures and on the perfect cell, with the atoms held. Those are the states that were stable in r²SCAN or might become so, and the hybrid hasn't tested any other charge. The valence-band top is the perfect cell's highest level, moved by r²SCAN's step from its k-point to the true top, and the gap of 1.4 eV is HSE06's by our DFT code. These values leave out spin–orbit coupling, which narrows the ground state's gap by 0.03 eV.", "As the Fermi level rises through the gap, the defect's charge seems to go from +1 to −1, then −2, then −3. (+1/−1) isn't settled: at a charge of 0, the study in r²SCAN, with self-interaction taken out, traps its electron, and the hybrid binds it less than that study does, and by under 0.6 eV if at all, on a structure from that study. Whatever that state's energy, the charges +1 and −1 cross 0.98 eV above the valence-band top and 0.44 eV below the conduction-band bottom, so the donor level is at least that deep. The charge of −1 may not be stable at all, since the state at a charge of 0 may lie lower. (−1/−2) isn't settled, and came out 1.04 eV above the valence-band top and 0.38 eV below the conduction-band bottom. (−2/−3) isn't settled, and came out 1.09 eV above the valence-band top and 0.33 eV below the conduction-band bottom.", "Counting from the valence-band top, the study from r²SCAN+rVV10's energies, in the same gap, has (+1/−1) at 0.86 eV; (−1/−2) at 0.99 eV; (−2/−3) at 1.16 eV.", "At a charge of +1, it has 1 Al at 1.68 Å and 2 Te at 3.10 Å, where Te had 1 Al at 2.57 Å and 2 Te at 3.02 Å, and lies 1.0 Å off the site. At a charge of −1, it has 1 Al at 1.70 Å, where Te had 1 Al at 2.57 Å and 2 Te at 3.02 Å (of which 2 Te are now 3.34 to 3.52 Å away), and lies 1.2 Å off the site. At a charge of −2, with one unpaired electron and 58% of the atoms' spin on two Te, it has 1 Al at 1.71 Å, where Te had 1 Al at 2.57 Å and 2 Te at 3.02 Å (of which 2 Te are now 3.47 Å away), and lies 1.4 Å off the site, and one Al atom has moved 0.8 Å towards the defect's site. At a charge of −3, it has 1 Al at 1.70 Å, where Te had 1 Al at 2.57 Å and 2 Te at 3.02 Å (of which 2 Te are now 3.60 Å away), and lies 1.4 Å off the site, and one Al atom has moved 1.2 Å towards the defect's site.", "These further numbers aren't settled. A state at a charge of 0 isn't counted, since a carrier is bound less than in r²SCAN with its self-interaction taken out. If it is counted, then by HSE06's own states, at +1, 0, −1, −2 and −3, the metastable (+1/0) lies 0.25 eV below the conduction-band bottom."]}, "run_times": {"this_property": ["Our DFT code, r²SCAN single point, 2 runs (7 atoms): 9 s (48 k-points) and 14 s (180 k-points) on 4 vCPUs (AMD EPYC).", "Our DFT code, r²SCAN single point with band energies, 4 runs (7 atoms): from 9 s (48 k-points, bands at 10 k-points) to 16 s (48 k-points, bands at 61 k-points) on 4 vCPUs (AMD EPYC), summing to 54 s.", "Our DFT code, HSE06 single point with band energies (7 atoms, 81 k-points, bands at 8 k-points): 2.5 min on 16 vCPUs (AMD EPYC).", "Our DFT code, r²SCAN DFPT Γ-point phonons, permittivity and Born charges with their ground state (7 atoms, 81 k-points, 192-point k-mesh for the density and further k-points of its own for the field's response): 77 s on 16 vCPUs (AMD EPYC).", "pydefect, finite-size charge corrections, 27 runs: 2 to 4 s each on 4 vCPUs, summing to 69 s.", "Its runs, timed or not, include those on the perfect crystal, and the semilocal search for the defect's structures."]}}